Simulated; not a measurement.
{"material": "ZrSeS on antimonene", "family": "stacked monolayers of unlike semiconductors", "design": {"first": "antimonene", "second": "ZrSeS"}, "what": "The band offsets of one monolayer on another. The barrier for an electron is the second sheet's conduction edge less the first's, and for a hole the first's valence edge less the second's. Where a sheet's two faces are of different elements, the one named last faces the other sheet. A polar sheet's free structure may be given either way up. No sheet's stability was tested. Structures are Cartesian, in Å.", "method": "Each free sheet is relaxed in r²SCAN+rVV10 within its structure type, after a rough relaxation in PBEsol. Its band edges against the vacuum are HSE06's, with r²SCAN's shift by spin–orbit coupling. A slightly strained common cell, relaxed in r²SCAN+rVV10, adds the dipole that joining makes. It stands for a twisted or incommensurate stack, on which the spacing and binding depend. The sheets' mixing of states and screening of each other are left out, as are excitons, and an alloy is one ordered cell. All is in VASP, without spin polarisation.", "check_against_measurements": {"summary": "No barrier for electrons was scored against a measurement in this family. Five between dichalcogenides of Mo, W or Pt were missed by 0.07 eV on average (Baranowski 2017, Li 2021, Catanzaro 2023, Zhao 2024, Zhang 2025). The one that was found for another sheet, from MoS₂ into BN, is converted from two measurements for holes that disagree (Xing 2020, Huberich 2026), and the calculation is 1.3 eV under their mean. The barrier for holes failed its check, mostly through doubtful measurements that it missed by up to 2.8 eV, as from WSe₂ into SnS₂ (Zribi 2019). It was 0.4 to 0.5 eV too small into BN from three dichalcogenides (Ulstrup 2019, Sushko 2020, Magorrian 2022), and 0.4 too large from MoSe₂ into PbI₂ (Xiao 2020). From WS₂ into GaS it is 0.97 eV, against 0.58 for stoichiometric GaS and 0.92 for a sulphur-poor film (Lu 2021). The least change below is a guess from those misses. No binding energy was checked.", "properties": {"barrier for electrons": {"bar": "unchecked", "least_change_taken_as_resolved": "0.6 eV"}}, "failed": {"barrier for holes": "an error in a change of 1.12 eV, against a bar of 0.35 and 1.07 for predicting no change, mostly through three doubtful measurements among nine"}}, "caution": "Some of these results are doubtful; see the notes after them.", "first": {"name": "antimonene", "formula": "Sb", "structure_type": "a buckled honeycomb", "edges_against_the_facing_vacuum_eV": {"r2SCAN": {"valence": -5.048, "conduction": -3.543}, "HSE06": {"valence": -5.178, "conduction": -3.441}, "HSE06_with_spin_orbit_shift": {"valence": -4.907, "conduction": -3.442}}, "edges_in_this_cell's_zone": ["Γ", "0.59 Å⁻¹ from Γ"], "gap_eV": 1.466, "least_direct_gap_eV": 1.919, "vacuum_rise_from_far_to_facing_side_eV": -0.0, "before_relaxing": {"symbols": ["Sb", "Sb"], "cell": [[4.292, 0.0, 0.0], [-2.146, 3.716981, 0.0], [0.0, 0.0, 15.506512]], "positions": [[0.0, 0.0, 7.0], [0.0, 2.477987, 8.506512]]}, "relaxed": {"symbols": ["Sb", "Sb"], "cell": [[4.071427, 0.0, 0.0], [-2.035714, 3.525959, 0.0], [0.0, 0.0, 15.631252]], "positions": [[0.0, 0.0, 7.0], [0.0, 2.35064, 8.631252]]}}, "second": {"name": "ZrSeS", "formula": "ZrSeS", "structure_type": "octahedra, like CdI₂", "edges_against_the_facing_vacuum_eV": {"r2SCAN": {"valence": -6.17, "conduction": -5.092}, "HSE06": {"valence": -6.421, "conduction": -4.932}, "HSE06_with_spin_orbit_shift": {"valence": -6.305, "conduction": -4.929}}, "edges_in_this_cell's_zone": ["Γ", "M"], "gap_eV": 1.376, "least_direct_gap_eV": 1.981, "vacuum_rise_from_far_to_facing_side_eV": -0.084, "before_relaxing": {"symbols": ["S", "Zr", "Se"], "cell": [[3.6751, 0.0, 0.0], [-1.83755, 3.18273, 0.0], [0.0, 0.0, 17.151943]], "positions": [[-0.0, 2.12182, 7.0], [0.0, 0.0, 8.450097], [1.83755, 1.06091, 10.151943]]}, "relaxed": {"symbols": ["S", "Zr", "Se"], "cell": [[3.73564, 0.0, 0.0], [-1.86782, 3.235159, 0.0], [0.0, 0.0, 17.006284]], "positions": [[-0.0, 2.156773, 7.0], [-0.0, 0.0, 8.38677], [1.86782, 1.078386, 10.006284]]}}, "alignment": "type II or III, which this method doesn't settle. In the free sheets the conduction edge of ZrSeS is 0.02 eV below the valence edge of antimonene, and with the dipole it is 0.20 eV above", "barriers_from_first_into_second_eV": {"electron": -1.265, "hole": 1.176}, "stack": {"principal_strains": [[0.009, 0.009], [-0.0088, -0.0088]], "spacing_A": 3.474, "rigid_binding_meV_per_A2": 12.95, "rise_of_second_sheet_by_the_dipole_eV": 0.222, "before_relaxing": {"symbols": ["Sb", "Sb", "Sb", "Sb", "Sb", "Sb", "Sb", "Sb", "Sb", "Sb", "Sb", "Sb", "Sb", "Sb", "Sb", "Sb", "Sb", "Sb", "Sb", "Sb", "Sb", "Sb", "Sb", "Sb", "Sb", "Sb", "S", "Zr", "Se", "S", "Zr", "Se", "S", "Zr", "Se", "S", "Zr", "Se", "S", "Zr", "Se", "S", "Zr", "Se", "S", "Zr", "Se", "S", "Zr", "Se", "S", "Zr", "Se", "S", "Zr", "Se", "S", "Zr", "Se", "S", "Zr", "Se", "S", "Zr", "Se", "S", "Zr", "Se", "S", "Zr", "Se", "S", "Zr", "Se"], "cell": [[14.811732, 0.0, 0.0], [-7.405866, 12.827336, 0.0], [0.0, 0.0, 22.561536]], "positions": [[-3.418091, 11.840618, 7.0], [-1.709045, 10.196087, 8.631252], [0.569683, 10.8539, 7.0], [2.278729, 9.209369, 8.631252], [4.557457, 9.867181, 7.0], [6.266503, 8.22265, 8.631252], [8.545231, 8.880463, 7.0], [10.254277, 7.235932, 8.631252], [-2.278728, 7.893745, 7.0], [-0.569681, 6.249214, 8.631252], [1.709046, 6.907027, 7.0], [3.418093, 5.262496, 8.631252], [5.69682, 5.920309, 7.0], [7.405867, 4.275778, 8.631252], [9.684595, 4.933591, 7.0], [11.393641, 3.28906, 8.631252], [-1.139364, 3.946873, 7.0], [0.569682, 2.302342, 8.631252], [2.84841, 2.960154, 7.0], [4.557456, 1.315623, 8.631252], [6.836184, 1.973436, 7.0], [8.545231, 0.328905, 8.631252], [10.823958, 0.986718, 7.0], [5.127139, 12.169523, 8.631252], [0.0, 0.0, 7.0], [-5.696819, 11.182805, 8.631252], [-3.392932, 8.721557, 12.555252], [-5.244399, 9.790502, 13.942022], [9.567333, 7.652613, 15.561536], [0.310001, 8.721557, 12.555252], [-1.541466, 9.790502, 13.942022], [-1.541466, 7.652613, 15.561536], [4.012934, 8.721557, 12.555252], [2.161467, 9.790502, 13.942022], [2.161467, 7.652613, 15.561536], [7.715867, 8.721557, 12.555252], [5.8644, 9.790502, 13.942022], [5.8644, 7.652613, 15.561536], [-1.541466, 5.514723, 12.555252], [-3.392933, 6.583668, 13.942022], [11.418799, 4.445779, 15.561536], [2.161467, 5.514723, 12.555252], [0.31, 6.583668, 13.942022], [0.31, 4.445779, 15.561536], [5.8644, 5.514723, 12.555252], [4.012933, 6.583668, 13.942022], [4.012933, 4.445779, 15.561536], [9.567333, 5.514723, 12.555252], [7.715867, 6.583668, 13.942022], [7.715866, 4.445779, 15.561536], [0.31, 2.307889, 12.555252], [-1.541466, 3.376834, 13.942022], [13.270266, 1.238945, 15.561536], [4.012933, 2.307889, 12.555252], [2.161467, 3.376834, 13.942022], [2.161466, 1.238945, 15.561536], [7.715867, 2.307889, 12.555252], [5.8644, 3.376834, 13.942022], [5.864399, 1.238945, 15.561536], [11.4188, 2.307889, 12.555252], [9.567333, 3.376834, 13.942022], [9.567333, 1.238945, 15.561536], [-5.244399, 11.928391, 12.555252], [0.31, 0.17, 13.942022], [7.715866, 10.859447, 15.561536], [-1.541466, 11.928391, 12.555252], [4.012933, 0.17, 13.942022], [-3.392933, 10.859447, 15.561536], [2.161467, 11.928391, 12.555252], [7.715866, 0.17, 13.942022], [0.31, 10.859447, 15.561536], [5.864401, 11.928391, 12.555252], [11.418799, 0.17, 13.942022], [4.012933, 10.859447, 15.561536]]}, "relaxed": {"symbols": ["Sb", "Sb", "Sb", "Sb", "Sb", "Sb", "Sb", "Sb", "Sb", "Sb", "Sb", "Sb", "Sb", "Sb", "Sb", "Sb", "Sb", "Sb", "Sb", "Sb", "Sb", "Sb", "Sb", "Sb", "Sb", "Sb", "S", "Zr", "Se", "S", "Zr", "Se", "S", "Zr", "Se", "S", "Zr", "Se", "S", "Zr", "Se", "S", "Zr", "Se", "S", "Zr", "Se", "S", "Zr", "Se", "S", "Zr", "Se", "S", "Zr", "Se", "S", "Zr", "Se", "S", "Zr", "Se", "S", "Zr", "Se", "S", "Zr", "Se", "S", "Zr", "Se", "S", "Zr", "Se"], "cell": [[14.811732, 0.0, 0.0], [-7.405866, 12.827336, 0.0], [0.0, 0.0, 22.137665]], "positions": [[-3.417689, 11.837763, 7.002219], [-1.708772, 10.19384, 8.624938], [0.569601, 10.85474, 7.002744], [2.278596, 9.209855, 8.624886], [4.55619, 9.864863, 7.001839], [6.265258, 8.219978, 8.624778], [8.542782, 8.876422, 7.000508], [10.25276, 7.235551, 8.625896], [-2.279978, 7.893642, 7.001965], [-0.566147, 6.251957, 8.620753], [1.713113, 6.906834, 7.001746], [3.423801, 5.261758, 8.622408], [5.699729, 5.919074, 7.0], [7.407134, 4.277142, 8.627068], [9.682687, 4.936617, 7.000134], [11.392389, 3.294152, 8.61835], [-1.138572, 3.950228, 7.001605], [0.572155, 2.302515, 8.61057], [2.853686, 2.959864, 7.001124], [4.560624, 1.31335, 8.620059], [6.838348, 1.97559, 7.001058], [8.543782, 0.331334, 8.624538], [10.821418, 0.990312, 7.001407], [5.123402, 12.17034, 8.615434], [-0.001333, -0.001963, 7.000202], [-5.699123, 11.17807, 8.616766], [-3.39381, 8.722166, 12.092035], [-5.244737, 9.791884, 13.503931], [9.5678, 7.651148, 15.134225], [0.307983, 8.721571, 12.092004], [-1.542034, 9.789911, 13.503073], [-1.542078, 7.652839, 15.133892], [4.014174, 8.722008, 12.092207], [2.163845, 9.790216, 13.503137], [2.16146, 7.653793, 15.133909], [7.718105, 8.722468, 12.092144], [5.867073, 9.791677, 13.503021], [5.865281, 7.652263, 15.134306], [-1.545733, 5.512474, 12.097995], [-3.392908, 6.581055, 13.502663], [11.416681, 4.4452, 15.13572], [2.157822, 5.516043, 12.096573], [0.310349, 6.580652, 13.503882], [0.309141, 4.447817, 15.136664], [5.862721, 5.516814, 12.088502], [4.014156, 6.582598, 13.503041], [4.013306, 4.447962, 15.135337], [9.56557, 5.513068, 12.089312], [7.716835, 6.583466, 13.50191], [7.71491, 4.445783, 15.133941], [0.307809, 2.30846, 12.107223], [-1.540398, 3.374293, 13.503968], [13.268806, 1.237831, 15.137665], [4.010308, 2.312182, 12.09809], [2.160363, 3.37552, 13.504167], [2.162803, 1.239518, 15.137377], [7.713641, 2.308569, 12.090414], [5.863636, 3.376986, 13.502365], [5.864552, 1.239615, 15.134742], [11.416996, 2.304903, 12.09994], [9.5688, 3.375857, 13.503102], [9.565071, 1.237852, 15.134964], [-5.243584, 11.93127, 12.101704], [0.310824, 0.17101, 13.504034], [7.717396, 10.857498, 15.136631], [-1.54261, 11.931785, 12.093363], [4.011247, 0.171782, 13.503731], [-3.391289, 10.858527, 15.134566], [2.162264, 11.9273, 12.094592], [7.716472, 0.171345, 13.503178], [0.309611, 10.85903, 15.132976], [5.866792, 11.927498, 12.102681], [11.421843, 0.170061, 13.504305], [4.012233, 10.857793, 15.135256]]}}, "notes_on_the_results": {"warnings": ["Whatever its alignment is said to be, the junction has next to no gap, by HSE06's or r²SCAN's edges or at the k-points of the strained stack. Electrons can then cross between the sheets, which the stack's coarse k-mesh counts badly, so the dipole, the barriers and the type of alignment are unreliable."]}, "run_times": ["r²SCAN+rVV10 relaxation of a free sheet in VASP, on 8×8 k-points (2 atoms): 122 s on 16 vCPUs (AMD EPYC).", "r²SCAN and HSE06 bands of a free sheet in VASP, on 12×12 k-points, 2 runs (2 to 3 atoms): 105 to 125 s each on 16 vCPUs (AMD EPYC, Intel Xeon).", "r²SCAN bands of a free sheet with spin–orbit coupling in VASP, on 24×24 k-points, 2 runs (2 to 3 atoms): 168 to 272 s each on 16 vCPUs (AMD EPYC).", "r²SCAN+rVV10 relaxation of a free sheet in VASP, on 9×9 k-points (3 atoms): 398 s on 16 vCPUs (AMD EPYC).", "r²SCAN+rVV10 search for the stack's spacing in VASP, on 2×2 k-points (74 atoms): 4,809 s on 60 vCPUs (AMD EPYC).", "r²SCAN+rVV10 relaxation of the stack in VASP, on 2×2 k-points (74 atoms): 1,721 s on 60 vCPUs (AMD EPYC).", "r²SCAN+rVV10 energy and dipole of the stack in VASP, on 2×2 k-points (74 atoms): 940 s on 60 vCPUs (AMD EPYC).", "r²SCAN+rVV10 energy and dipole of the stack's lower sheet in VASP, on 2×2 k-points (26 atoms): 299 s on 60 vCPUs (AMD EPYC).", "r²SCAN+rVV10 energy and dipole of the stack's upper sheet in VASP, on 2×2 k-points (48 atoms): 989 s on 60 vCPUs (Intel Xeon)."]}